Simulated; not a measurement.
{"material": "ScCu₂Ga on Ga₂AsP(001)", "family": "metallic compounds on III–V and II–VI semiconductors", "design": {"semiconductor": "Ga2AsP", "face": "(001)", "contact": "ScCu2Ga"}, "name": "ScCu₂Ga on Ga₂AsP(001)", "semiconductor": "Ga2AsP", "semiconductor_face": "(001)", "contact": "ScCu2Ga", "contact_structure": "relaxed from COD 1524876", "contact_space_group": "Fm-3m", "spin": "none, so any magnetic order is left out", "terminating_element": null, "segregated_element": null, "method": "Periodic cells of alternating semiconductor and contact, each with two interfaces and its own orientation of the contact, which takes the strain. The learned potential PET-MAD chose each cell's endings and arrangement. Our DFT code then relaxed all but the semiconductor's middle in r²SCAN (PAW, 480 eV). A barrier joins r²SCAN's Fermi level to the bulk's HSE06 band edges through the electrostatic potential in that middle, with spin–orbit coupling in the valence edge. It and the interface energy are means of the cell's two interfaces. The interface energy is against the bulk semiconductor and the strained contact, whose strain energy is the learned potential's, at the chemical potentials given, which are in the middle of any range that is left free, and against the pure element for any added atoms. That with no reservoir has each cell at the potentials that favour it least, of those that the two crystals allow with the difference between the two mixed elements held as given. A relaxation has settled once its forces are under 0.12 eV/Å and the next step promises under 0.03 eV, or once they are under 0.35 eV/Å and two steps have gained under 0.03 eV.", "check_against_measurements": {"summary": "This method failed its comparison with measurements on such contacts. Against 47 published barriers of cleanly laid contacts on III–V crystals, nearly all pure metals and two on an antimony-covered face, it was 0.30 eV off (root mean square), and 0.19 eV too low on average. The difference between two contacts on one crystal was 0.22 eV off, which is worse than the 0.17 eV of predicting none, though the difference between two semiconductors under one metal did beat that. These compounds, the ordered alloys and interface energies are unchecked. So these values are this method's, and aren't known to be a real contact's.", "properties": {}}, "notes": ["arsenic's chemical potential is against its layers as r²SCAN relaxed them, which lie much further apart than in grey arsenic", "every interface is clean and at 0 K; the search lets the outer 3 to 4 Å of each crystal mix, which for a reactive metal can take up most or all of the contact, as that may be only 11 Å thick", "the search is short and can miss the lowest arrangement, and the barriers have no image lowering or band bending", "the k-mesh is shifted to leave out the zone's centre, so states at a band's very edge aren't sampled; a negative barrier means that the Fermi level lies in the band, and its size is rough", "VASP supplied the band edges' small steps from the k-mesh to the true extrema, and the spin–orbit shift", "the two mixed elements' chemical potentials differ as the energies of formation of GaAs and GaP do, or as nearly as the contact allows", "Ga₂AsP is an ordered crystal, which stands for the alloy with equal parts"], "caution": "Some of these results are doubtful; see the notes after them.", "electron_barrier_eV": 0.62, "hole_barrier_eV": 1.19, "hse06_band_gap_eV": 1.81, "interface_energy_J_per_m2": 0.32, "interface_energy_with_no_reservoir_J_per_m2": 0.98, "values_are": "means over the cells", "cells_without_a_result": 0, "barrier_standard_error_eV": 0.14, "barrier_standard_error_is": "from the 0.14 eV by which such a contact's cells usually scatter", "chemical_potentials_against_the_elements_eV": {"Ga": -0.44, "As": -0.44, "P": -0.59, "Sc": -0.6, "Cu": -0.3}, "cells": [{"contact_face": "(100)", "contact_strains_percent": [1.4, 1.4], "area_angstrom2": 77.2, "formula": "As25Cu32Ga63P20Sc23", "electron_barrier_eV": 0.62, "hole_barrier_eV": 1.19, "interface_energy_J_per_m2": 0.32, "rough_electron_barriers_at_the_semiconductors_upper_and_lower_faces_from_the_field_in_its_middle_eV": [0.7, 0.53], "depth_of_the_deepest_atom_whose_bonding_differs_from_the_bulks_angstrom": 4.2, "k_mesh": [4, 4, 1], "largest_force_eV_per_angstrom": 0.075, "relaxation_settled": true, "thickest_mixed_layer_angstrom": 1.7, "contact_atoms": 75, "contact_atoms_over_3.6_angstrom_from_the_semiconductors": 53, "structure_from_the_learned_potential": {"lattice_angstrom": [[-7.861, 3.931, 0.0], [-3.93, -7.861, 0.0], [4.199, -1.075, 39.903]], "species": ["Ga", "Ga", "Ga", "Sc", "Ga", "Sc", "Sc", "Sc", "Cu", "Cu", "Cu", "Cu", "Cu", "Cu", "Cu", "Cu", "Sc", "Ga", "Ga", "Ga", "Ga", "Sc", "Sc", "Ga", "Sc", "Ga", "Ga", "Sc", "Sc", "As", "As", "As", "As", "As", "Ga", "Ga", "Ga", "Ga", "Ga", "P", "P", "P", "P", "P", "Ga", "Ga", "Ga", "Ga", "Ga", "As", "As", "As", "As", "As", "Ga", "Ga", "Ga", "Ga", "Ga", "P", "P", "P", "P", "P", "Ga", "Ga", "Ga", "Ga", "Ga", "As", "As", "As", "As", "As", "Ga", "Ga", "Ga", "Ga", "Ga", "P", "P", "P", "P", "P", "Ga", "Ga", "Ga", "Ga", "Ga", "As", "As", "As", "As", "As", "Ga", "Ga", "Ga", "Ga", "Ga", "P", "P", "P", "P", "P", "Ga", "Ga", "Ga", "Ga", "Ga", "As", "Sc", "As", "As", "As", "As", "Sc", "Sc", "Sc", "Sc", "Ga", "Ga", "Ga", "Ga", "Cu", "Cu", "Cu", "Cu", "Cu", "Cu", "Cu", "Cu", "Sc", "Sc", "Sc", "Ga", "Ga", "Sc", "Ga", "Ga", "Cu", "Cu", "Cu", "Cu", "Cu", "Cu", "Cu", "Cu", "Sc", "Ga", "Sc", "Ga", "Sc", "Ga", "Sc", "Ga", "Cu", "Cu", "Cu", "Cu", "Cu", "Cu", "Cu", "Cu"], "cartesian_positions_angstrom": [[-8.039, -4.864, -16.174], [-6.188, -1.025, -16.18], [-2.242, -3.042, -16.134], [-9.081, -1.891, -16.048], [-4.17, -6.922, -15.972], [-5.16, -3.844, -15.999], [-3.153, -0.28, -15.994], [-7.332, 1.723, -15.963], [-5.018, 1.172, -14.826], [-9.955, -4.116, -14.76], [-6.197, -5.935, -14.661], [-7.288, -3.061, -14.535], [-3.195, -4.843, -14.425], [-3.635, -2.417, -14.077], [-1.338, -1.59, -14.0], [-8.536, -0.058, -13.729], [-5.814, -0.871, -13.403], [-3.13, -0.085, -13.205], [-6.902, 2.053, -13.126], [-9.57, -2.351, -13.152], [-5.333, -4.05, -13.101], [-8.027, -5.298, -12.768], [-4.411, -6.961, -12.811], [-7.452, -2.55, -12.026], [-2.835, -3.85, -11.762], [-7.188, 0.097, -11.193], [-4.504, -0.005, -11.071], [-9.811, -3.784, -10.615], [-5.88, -3.976, -10.284], [-3.881, -5.855, -10.032], [-7.859, 2.137, -9.939], [-7.959, -5.792, -9.848], [-3.917, -2.032, -9.826], [-7.842, -1.912, -9.6], [-1.908, -1.969, -8.384], [-6.008, 1.954, -8.311], [-5.866, -6.023, -8.352], [-9.917, -1.928, -8.232], [-5.812, -1.942, -8.193], [-9.846, -3.937, -6.95], [-1.97, -3.892, -6.966], [-5.884, -3.994, -6.984], [-5.883, 0.025, -6.949], [-1.965, -0.044, -6.982], [-7.861, -3.931, -5.61], [-7.861, 0.0, -5.61], [-3.93, -3.931, -5.61], [-3.93, 0.0, -5.61], [0.0, 0.0, -5.61], [-7.861, -1.965, -4.171], [-7.861, 1.965, -4.171], [-3.93, -1.965, -4.171], [-3.93, 1.965, -4.171], [-3.93, -5.896, -4.171], [-9.826, -1.965, -2.731], [-1.965, -1.965, -2.731], [-5.896, -1.965, -2.731], [-5.896, 1.965, -2.731], [-5.896, -5.896, -2.731], [-9.826, -3.931, -1.39], [-1.965, -3.931, -1.39], [-5.896, -3.931, -1.39], [-5.896, 0.0, -1.39], [-1.965, 0.0, -1.39], [-7.861, -3.931, -0.048], [-7.861, 0.0, -0.048], [-3.93, -3.931, -0.048], [-3.93, 0.0, -0.048], [0.0, 0.0, -0.048], [-7.861, -1.965, 1.39], [-7.861, 1.965, 1.39], [-3.93, -1.965, 1.39], [-3.93, 1.965, 1.39], [-3.93, -5.896, 1.39], [-9.826, -1.965, 2.83], [-1.965, -1.965, 2.83], [-5.896, -1.965, 2.83], [-5.896, 1.965, 2.83], [-5.896, -5.896, 2.83], [-9.826, -3.931, 4.172], [-1.965, -3.931, 4.172], [-5.896, -3.931, 4.172], [-5.896, 0.0, 4.172], [-1.965, 0.0, 4.172], [-7.861, -3.931, 5.513], [-7.861, 0.0, 5.513], [-3.93, -3.931, 5.513], [-3.93, 0.0, 5.513], [0.0, 0.0, 5.513], [-7.876, -1.961, 6.937], [-7.87, 1.978, 6.96], [-3.947, -1.968, 6.973], [-3.892, 1.949, 6.954], [-3.935, -5.898, 6.993], [-5.87, 1.951, 8.333], [-5.94, -2.006, 8.377], [-9.809, -1.917, 8.394], [-1.974, -1.963, 8.393], [-5.894, -5.889, 8.444], [-9.623, -3.947, 9.67], [-6.062, -0.01, 9.691], [-1.989, -3.887, 9.77], [-1.958, -0.024, 9.791], [-5.923, -3.92, 9.797], [-4.183, -0.078, 10.996], [-11.448, -3.959, 11.001], [-3.958, -3.862, 11.096], [-7.96, 0.014, 11.186], [-7.811, -3.948, 11.248], [-3.865, -5.908, 12.345], [-1.906, 0.159, 12.49], [-7.869, 2.058, 12.663], [-3.911, -1.959, 12.683], [-4.109, 1.779, 12.698], [-7.689, -1.86, 12.748], [-5.796, -0.225, 14.112], [-7.807, -4.014, 14.548], [-1.979, -2.108, 14.687], [-3.926, -6.02, 14.884], [-8.853, -1.155, 14.912], [-6.858, 2.781, 14.929], [-4.888, -3.095, 14.943], [-2.898, 0.806, 15.008], [-7.531, 0.646, 16.094], [-6.739, -1.92, 16.22], [-4.975, 1.626, 16.202], [-4.168, -0.998, 16.251], [-9.721, -3.162, 16.224], [-6.008, -5.035, 16.273], [-0.948, -0.212, 16.33], [-2.913, -4.014, 16.258], [-8.829, -1.125, 17.768], [-6.869, 2.747, 17.785], [-4.877, -3.099, 17.806], [-1.971, -2.099, 17.788], [-7.86, -4.071, 17.784], [-2.948, 0.84, 17.854], [-3.916, -6.03, 17.801], [-5.897, -0.133, 17.924], [-0.924, -0.126, 19.282], [-7.869, 0.82, 19.333], [-2.916, -4.08, 19.328], [-9.819, -3.113, 19.266], [-4.904, 1.846, 19.347], [-3.954, -1.135, 19.332], [-6.876, -2.122, 19.286], [-5.903, -5.04, 19.299], [-7.85, -4.06, 20.837], [-2.907, 0.849, 20.836], [-5.907, -0.146, 20.845], [-4.947, -3.127, 20.822], [-3.924, -6.045, 20.812], [-6.862, 2.83, 20.847], [-1.942, -2.059, 20.767], [-8.848, -1.171, 20.82], [-9.804, -3.131, 22.45], [-4.853, 1.84, 22.284], [-7.908, 0.829, 22.234], [-6.927, -2.125, 22.378], [-5.949, -5.126, 22.451], [-0.945, -0.106, 22.413], [-3.924, -1.164, 22.202], [-2.937, -4.028, 22.26]]}, "structure_relaxed_in_r2scan": {"lattice_angstrom": [[-7.861, 3.931, 0.0], [-3.93, -7.861, 0.0], [4.203, -1.095, 39.952]], "species": ["Ga", "Ga", "Ga", "Sc", "Ga", "Sc", "Sc", "Sc", "Cu", "Cu", "Cu", "Cu", "Cu", "Cu", "Cu", "Cu", "Sc", "Ga", "Ga", "Ga", "Ga", "Sc", "Sc", "Ga", "Sc", "Ga", "Ga", "Sc", "Sc", "As", "As", "As", "As", "As", "Ga", "Ga", "Ga", "Ga", "Ga", "P", "P", "P", "P", "P", "Ga", "Ga", "Ga", "Ga", "Ga", "As", "As", "As", "As", "As", "Ga", "Ga", "Ga", "Ga", "Ga", "P", "P", "P", "P", "P", "Ga", "Ga", "Ga", "Ga", "Ga", "As", "As", "As", "As", "As", "Ga", "Ga", "Ga", "Ga", "Ga", "P", "P", "P", "P", "P", "Ga", "Ga", "Ga", "Ga", "Ga", "As", "As", "As", "As", "As", "Ga", "Ga", "Ga", "Ga", "Ga", "P", "P", "P", "P", "P", "Ga", "Ga", "Ga", "Ga", "Ga", "As", "Sc", "As", "As", "As", "As", "Sc", "Sc", "Sc", "Sc", "Ga", "Ga", "Ga", "Ga", "Cu", "Cu", "Cu", "Cu", "Cu", "Cu", "Cu", "Cu", "Sc", "Sc", "Sc", "Ga", "Ga", "Sc", "Ga", "Ga", "Cu", "Cu", "Cu", "Cu", "Cu", "Cu", "Cu", "Cu", "Sc", "Ga", "Sc", "Ga", "Sc", "Ga", "Sc", "Ga", "Cu", "Cu", "Cu", "Cu", "Cu", "Cu", "Cu", "Cu"], "cartesian_positions_angstrom": [[-8.04, -4.856, -16.198], [-6.181, -1.015, -16.204], [-2.253, -3.023, -16.164], [-9.086, -1.89, -16.048], [-4.184, -6.919, -15.997], [-5.172, -3.847, -16.021], [-3.168, -0.269, -16.033], [-7.336, 1.733, -16.008], [-5.027, 1.177, -14.832], [-9.987, -4.11, -14.759], [-6.211, -5.94, -14.666], [-7.289, -3.07, -14.551], [-3.205, -4.834, -14.441], [-3.643, -2.394, -14.098], [-1.342, -1.556, -14.056], [-8.567, -0.018, -13.698], [-5.84, -0.869, -13.398], [-3.124, -0.062, -13.237], [-6.934, 2.016, -13.159], [-9.548, -2.322, -13.162], [-5.325, -4.046, -13.119], [-8.07, -5.262, -12.806], [-4.386, -6.96, -12.828], [-7.413, -2.607, -12.043], [-2.891, -3.864, -11.767], [-7.2, 0.079, -11.206], [-4.474, -0.0, -11.082], [-9.785, -3.752, -10.607], [-5.871, -3.973, -10.3], [-3.878, -5.87, -10.021], [-7.823, 2.132, -9.906], [-7.944, -5.792, -9.831], [-3.904, -2.025, -9.799], [-7.86, -1.879, -9.587], [-1.891, -1.974, -8.378], [-5.986, 1.957, -8.301], [-5.852, -6.024, -8.342], [-9.912, -1.929, -8.212], [-5.826, -1.934, -8.189], [-9.846, -3.939, -6.93], [-1.971, -3.894, -6.944], [-5.883, -3.987, -6.971], [-5.88, 0.028, -6.925], [-1.962, -0.047, -6.966], [-7.861, -3.931, -5.61], [-7.861, 0.0, -5.61], [-3.93, -3.931, -5.61], [-3.93, 0.0, -5.61], [0.0, 0.0, -5.61], [-7.861, -1.965, -4.171], [-7.861, 1.965, -4.171], [-3.93, -1.965, -4.171], [-3.93, 1.965, -4.171], [-3.93, -5.896, -4.171], [-9.826, -1.965, -2.731], [-1.965, -1.965, -2.731], [-5.896, -1.965, -2.731], [-5.896, 1.965, -2.731], [-5.896, -5.896, -2.731], [-9.826, -3.931, -1.39], [-1.965, -3.931, -1.39], [-5.896, -3.931, -1.39], [-5.896, 0.0, -1.39], [-1.965, 0.0, -1.39], [-7.861, -3.931, -0.048], [-7.861, 0.0, -0.048], [-3.93, -3.931, -0.048], [-3.93, 0.0, -0.048], [0.0, 0.0, -0.048], [-7.861, -1.965, 1.39], [-7.861, 1.965, 1.39], [-3.93, -1.965, 1.39], [-3.93, 1.965, 1.39], [-3.93, -5.896, 1.39], [-9.826, -1.965, 2.83], [-1.965, -1.965, 2.83], [-5.896, -1.965, 2.83], [-5.896, 1.965, 2.83], [-5.896, -5.896, 2.83], [-9.826, -3.931, 4.172], [-1.965, -3.931, 4.172], [-5.896, -3.931, 4.172], [-5.896, 0.0, 4.172], [-1.965, 0.0, 4.172], [-7.861, -3.931, 5.513], [-7.861, 0.0, 5.513], [-3.93, -3.931, 5.513], [-3.93, 0.0, 5.513], [0.0, 0.0, 5.513], [-7.876, -1.959, 6.926], [-7.867, 1.977, 6.948], [-3.947, -1.964, 6.961], [-3.89, 1.954, 6.94], [-3.928, -5.892, 6.97], [-5.865, 1.957, 8.338], [-5.943, -1.986, 8.384], [-9.806, -1.915, 8.402], [-1.973, -1.956, 8.397], [-5.885, -5.875, 8.44], [-9.623, -3.939, 9.657], [-6.054, 0.006, 9.686], [-1.993, -3.886, 9.755], [-1.93, -0.001, 9.742], [-5.925, -3.902, 9.777], [-4.183, -0.08, 11.006], [-11.496, -3.967, 10.938], [-3.964, -3.854, 11.092], [-7.956, 0.051, 11.19], [-7.817, -3.947, 11.246], [-3.868, -5.918, 12.305], [-1.937, 0.163, 12.468], [-7.874, 2.083, 12.656], [-3.927, -1.968, 12.674], [-4.161, 1.795, 12.71], [-7.714, -1.843, 12.729], [-5.798, -0.299, 14.122], [-7.775, -4.016, 14.537], [-2.006, -2.081, 14.678], [-3.92, -6.007, 14.851], [-8.853, -1.157, 14.905], [-6.855, 2.793, 14.913], [-4.88, -3.142, 14.956], [-2.891, 0.748, 14.994], [-7.511, 0.636, 16.078], [-6.732, -1.913, 16.225], [-4.977, 1.591, 16.19], [-4.178, -1.016, 16.27], [-9.714, -3.159, 16.234], [-6.009, -5.078, 16.286], [-0.927, -0.193, 16.339], [-2.892, -4.022, 16.263], [-8.811, -1.126, 17.754], [-6.854, 2.723, 17.762], [-4.88, -3.108, 17.801], [-1.971, -2.108, 17.785], [-7.854, -4.079, 17.764], [-2.958, 0.819, 17.836], [-3.908, -6.032, 17.793], [-5.899, -0.135, 17.936], [-0.906, -0.126, 19.269], [-7.87, 0.816, 19.349], [-2.904, -4.086, 19.333], [-9.818, -3.125, 19.254], [-4.894, 1.844, 19.351], [-3.965, -1.147, 19.352], [-6.867, -2.124, 19.286], [-5.9, -5.059, 19.294], [-7.84, -4.06, 20.848], [-2.914, 0.839, 20.841], [-5.911, -0.146, 20.869], [-4.959, -3.145, 20.838], [-3.921, -6.049, 20.838], [-6.852, 2.824, 20.848], [-1.939, -2.056, 20.793], [-8.85, -1.182, 20.831], [-9.784, -3.154, 22.472], [-4.851, 1.862, 22.287], [-7.916, 0.81, 22.249], [-6.931, -2.138, 22.402], [-5.95, -5.136, 22.482], [-0.932, -0.103, 22.442], [-3.935, -1.194, 22.217], [-2.938, -4.033, 22.288]]}}], "notes_on_the_results": {"notes": ["in its cell the two crystals have mixed, so the interface isn't abrupt: the barrier there is that of the mixed layer found, and not of the contact's own crystal and face, and the interface energy includes the heat of that reaction, as far as this thin cell and short search let it go", "the search could add or remove atoms at the chemical potentials given, as if from a reservoir, and the interface energy includes what that gained; had the two crystals been their only source, with pure elements left over or the alloy's proportions shifted, the same cells would give 0.98 J/m², or less if those elements reacted in turn", "along (001) this ordered alloy is a stack of pure planes, and the search tried only three of each face's four endings, so which parent compound's layer meets the contact, and a surplus of up to a plane, may come from that limit or from only a slight preference"]}, "run_times": ["structure search with the learned potential PET-MAD (163 atoms): 997 s on 16 vCPUs (AMD EPYC).", "r²SCAN relaxation in our DFT code (163 atoms): 171 s on 16 vCPUs (AMD EPYC).", "r²SCAN single point in our DFT code (163 atoms): 994 s on 60 vCPUs (Intel Xeon)."]}